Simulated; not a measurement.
{"formula": "ScZrCr4", "space_group": "I-4m2", "property": "magnetic ground state among collinear orders", "method": {"name": "r²SCAN", "program": "dft", "known_error": "On metals of V to Ni other than oxides and halides in our tests, it told rightly whether a magnet has a net moment or is an antiferromagnet in 82 of 96, made strong magnets' net moments 14% too large on average, and gave moments to 13 of 22 that have no magnetic order. Its competing phases and elements may have used any of our builds. Put on one zero, their energies agreed within 0.13 meV per atom in nine of ten, but about one magnetic run in fifty ended in another state."}, "notes": ["The moments are spins alone, and a site's is that within a sphere whose radius is about 0.4 of its atom's shortest bond.", "r²SCAN puts the magnetic metals Cr, Fe and Co too low in energy beside many of their compounds, so one that has been made can seem unstable, most of all where that element is among its competing phases.", "Plain r²SCAN's moments in the antiferromagnetic metals that we tested were about right where the measured ones are large, but 1 to 2 μB too high where those are about 2 μB or less. Plain r²SCAN also gives moments, small or large, to many metals that have no magnetic order.", "r²SCAN's large moments on Cr made several metals' volumes over 5% too large in our tests."], "caution": "Some of these results are doubtful; see the notes after them.", "structure": {"cell": {"a": 5.457, "c": 6.925}, "sites": [["Sc", "2a", 0, 0, 0], ["Zr", "2c", 0, 0.5, 0.25], ["Cr", "8i", 0.2497, 0, 0.3756]], "relaxed_in": "r²SCAN", "starting_structure": "a calculated one from the Alexandria database"}, "values": {"magnetic_order": "antiferromagnetic", "kind_of_order_is_decided_in_this_method": true, "net_moment_μB_per_formula_unit": 0.0, "site_moments_μB": {"Cr": [2.92, -2.92]}, "list_of_orders": [{"order": "spins opposed in 2/3 of the Cr–Cr pairs at 2.64 Å and 1/3 at 4.57 Å", "energy_meV_per_magnetic_atom": -527}, {"order": "the ground state's order (spins opposed in 2/3 of the Cr–Cr pairs at 2.64 Å and 2/3 at 4.57 Å)", "energy_meV_per_magnetic_atom": -522}, {"order": "spins opposed in 1/3 of the Cr–Cr pairs at 2.64 Å and 2/3 at 4.57 Å", "energy_meV_per_magnetic_atom": -256}, {"order": "spins opposed in 1/4 of the Cr–Cr pairs at 2.64 Å and half at 4.57 Å", "energy_meV_per_magnetic_atom": -224}, {"order": "parallel spins on Cr with Zr opposed", "energy_meV_per_magnetic_atom": 0}]}, "ground_state": {"method": "r²SCAN", "program": "dft", "energy_above_hull_meV_per_atom": 157}, "notes_on_the_results": {"notes": ["By their coarse meshes of k-points, the list's energies can be several meV off.", "The crystal's relaxation began in space group F-43m with 6 atoms in the primitive cell, and didn't keep that symmetry.", "Spins are opposed in all of the Cr–Cr pairs at 2.59 Å and in none at 2.73 Å. The spins form alternating (001) layers, 1.7 Å apart. In the usual cubic axes of the undistorted crystal, they are (100) layers.", "This is the lowest state found from 21 collinear starts. The list's distances and energies, per Cr, are from rougher runs with fewer k-points, on one structure from earlier in the search, far from the final one. With the two compared states relaxed and with the full k-points, this state lies 178 meV per Cr below the state without moments. The order that is lowest in the list ends 1.7 meV per Cr above this one."]}}